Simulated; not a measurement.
{"formula": "CsRb2Bi", "space_group": "Fm-3m", "property": "band gap", "method": {"name": "HSE06, without phonons or spin–orbit coupling, but for the values that name the coupling", "program": "dft", "known_error": "In our tests on 56 compounds of Tl, Pb or Bi, HSE06 without spin–orbit coupling missed the measured gap by 0.5 eV on average, and was usually too wide."}, "notes": ["The change that spin–orbit coupling makes to the gap is from HSE06 made self-consistent with it.", "The gap with the coupling is the one to compare with measurement.", "In our tests on 16 gaps under 4 eV, HSE06 with the coupling was 0.2 eV narrower than measured on average, and it can be 1 eV narrower in an ionic crystal.", "The remaining notes are on the crystal's structure and ground state.", "The ground state's two gaps alone don't show whether spin–orbit coupling has inverted the bands."], "caution": "Some of these results are doubtful; see the notes after them.", "structure": {"cell": {"a": 8.95}, "sites": [["Cs", "4a", 0, 0, 0], ["Rb", "8c", 0.25, 0.25, 0.25], ["Bi", "4b", 0.5, 0.5, 0.5]], "relaxed_in": "r²SCAN+rVV10", "starting_structure": "a calculated one from the Materials Project"}, "values": {"band_gap_eV": 0.94, "gap_type": "indirect", "valence_top_at": "X", "conduction_bottom_at": "Γ", "least_direct_gap_eV": 1.04, "least_direct_gap_at": "Γ", "band_gap_with_spin_orbit_eV": 0.48, "least_direct_gap_with_spin_orbit_eV": 0.57}, "ground_state": {"method": "r²SCAN+rVV10", "program": "dft", "energy_above_hull_meV_per_atom": 0, "band_gap_eV": 0.9, "band_gap_with_spin_orbit_eV": 0.5, "magnetic_order": "none"}, "notes_on_the_results": {"notes": ["In so narrow a gap the coupling may have inverted the bands, which this calculation doesn't check."]}, "run_times": {"this_property": ["HSE06 single point with band energies (4 atoms, 5×5×5 k-mesh, bands at 3 k-points): 14 s on 16 vCPUs (AMD EPYC).", "HSE06+SOC single point with band energies (4 atoms, 5×5×5 k-mesh, bands at 1 k-point): 51 s on 16 vCPUs (Intel Xeon).", "Together these used 17 vCPU-minutes."]}}